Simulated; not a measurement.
{"formula": "SrCaAg2Zn2", "space_group": "P-3m1", "property": "optical response and colour of a metal", "method": {"name": "r²SCAN", "program": "dft", "known_error": "In our tests on 21 metals, its reflectance near 633 nm missed the measured one by 4 percentage points in the median, but by 19 to 28 in copper, TiN and AuAl₂, and in an earlier test by 38 in VN."}, "notes": ["The spectrum is that of independent particles, without local fields or spin–orbit coupling. The free electrons' damping isn't calculated, but taken as 0.1 eV. The transitions between bands are smeared by 0.1 eV, and their lifetimes, which would smooth peaks and dips, are left out.", "A reflectance is a flat surface's at normal incidence, and the colour is that of its mirror reflection in daylight. They and ε are means over polarisations. The film is free-standing and has that mean ε, and the sunlight is AM1.5G. The sphere is far smaller than the wavelength, and a value for a range is a mean over photon energy. The dip is the lowest clear local minimum from 390 to 750 nm, and its place is only rough.", "r²SCAN puts the filled d bands of Ag too high, so any transitions from them begin too low, in a true metal by some tenths of an eV.", "The lowest plasmon is taken as the first energy at which ε₁ rises through zero with an ε₂ under 2, or under 5 if that zero is sharp. The strongest peak of energy loss can lie far higher."], "structure": {"cell": {"a": 4.574, "c": 8.006}, "sites": [["Sr", "1a", 0, 0, 0], ["Ca", "1b", 0, 0, 0.5], ["Ag", "2d", "1/3", "2/3", 0.2785], ["Zn", "2d", "1/3", "2/3", 0.7213]], "relaxed_in": "r²SCAN", "starting_structure": "a calculated one from the Alexandria database"}, "values": {"unscreened_plasma_energy_of_free_electrons_eV": 5.48, "least_unscreened_plasma_energy_over_polarisations_eV": 3.16, "polarisation_of_plasmon_and_onset": "across c", "lowest_plasmon_eV": 4.35, "interband_onset_eV": null, "width_of_clear_window_above_plasmon_eV": 0.0, "reflectance_percent": {"450 nm": 74, "550 nm": 68, "633 nm": 67, "650 nm": 68}, "permittivity_at_633_nm": {"ε1": -12, "ε2": 9.1}, "dip_in_reflectance": {"wavelength_nm": 620, "reflectance_percent": 67}, "interband_ε2": {"0.5 eV": 49, "0.75 eV": 32, "1 eV": 17, "1.25 eV": 21, "1.5 eV": 18, "2 eV": 8.4, "3 eV": 3.7, "5 eV": 2.8}, "plasmonic_quality_−ε1/ε2_at_633_nm": 1.3, "colour_CIELAB": {"L*": 86, "a*": 0, "b*": -4, "C*": 4}, "sunlight_absorbed_by_an_opaque_piece_percent": 26, "daylight_through_a_10_nm_film_percent": 41, "width_of_hyperbolic_range_eV": 0.0, "absorption_of_a_small_sphere_in_water_um2_per_um3": {"400 to 700 nm": 23, "700 to 1350 nm": 6.1}, "mean_interband_ε2_from_800_to_2500_nm": 25}, "ground_state": {"method": "r²SCAN", "program": "dft", "energy_above_hull_meV_per_atom": 29, "magnetic_order": "none"}, "notes_on_the_results": {"notes": ["The free electrons' plasma energy is 5.48 eV (6.3 across c and 3.2 along c). The plasmon is given for light polarised across c, where the crystal conducts best. With the transitions between bands, the lowest plasmon lies at 4.35 eV, where that polarisation's ε₁ rises through zero and ε₂, with the free electrons' part, is 1.9. By axis, the lowest plasmons are: 4.35 eV across c and 4.71 eV (a zero at 0.57 eV is too damped) along c.", "Up to 8 eV, the mean ε₂ of the transitions between bands has a local peak of 4.1 at 5.4 eV. For light polarised across c, the ε₂ of the transitions between bands is already over 1 at 0.3 eV, the lowest energy that is looked at, so no onset is given. But it falls under 1 higher up. Counting only energies below 5 eV, it stays there longest from 3.43 eV, and that stretch ends at 3.62 eV. It is over 1 at the plasmon, so no clear window, in which it would stay under 1, opens there.", "At 633 nm, by axis, ε is −18 + 9.5i across c and 0.13 + 8.2i along c. Depending on the polarisation, it reflects 82% across c and 39% along c, a contrast of 43 points.", "Between 0.5 and 5 eV, a small sphere of it in water absorbs with its most prominent peak at 3.43 eV, where its cross-section for each volume is 244 μm² per μm³ and ε is −3.4 + 1.1i. The sphere's plasmon needs ε₁ near −3.5 and a small ε₂.", "From 5.45 eV to 6.48 eV, ε₁ is negative for one polarisation and positive for another, and that is the widest of several such stretches. But to count as hyperbolic it has to be larger in size than ε₂ in both, and no such range is 0.05 eV wide. Within that stretch it comes nearest at 5.95 eV, where ε is −1.3 + 3.3i across c and 1.3 + 3.4i along c."]}, "run_times": {"this_property": ["r²SCAN single point with independent-particle optics (6 atoms, 450 k-points, 94 bands, k·p interpolation between the k-points): 61 s on 4 vCPUs (AMD EPYC)."]}}